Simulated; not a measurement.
{"formula": "Sr4BiNTe", "space_group": "Cmcm", "property": "electric field gradients and quadrupole couplings", "method": {"name": "r²SCAN+rVV10", "program": "dft", "known_error": "In our tests on 74 crystals, 83 quadrupole couplings of various elements lay typically 10% from the measured ones, and within 25% four times in five, though small ones can be far off."}, "notes": ["The gradients are for atoms at rest. Vzz is the tensor's principal value of largest size. A coupling is the size of eQVzz/h, for the isotope's tabulated quadrupole moment Q (Stone, IAEA, INDC(NDS)-0833, 2021, and for Bi arXiv:2503.19488). A site's number counts its element's sites in the structure's order. The gradients are calculated with harder PAW data than usual, which can change the gradients at elements other than Bi by about a tenth.", "Spin–orbit coupling is left out, which can move the gradients at and beside Bi and Te. In our tests it moved some heavy elements' by next to nothing, and Bi's in Bi₂Se₃ by over half.", "The remaining notes are on the crystal's structure and ground state.", "Without spin–orbit coupling, the gap in r²SCAN+rVV10 of a compound of Pb, Bi or Po can be far wider than the real one, as it is in PbTe and Bi₂Te₃.", "With spin–orbit coupling a gap in r²SCAN+rVV10 is usually too narrow, so it needn't be nearer the real one than the gap without."], "values": {"sites": {"Sr1": {"Vzz_1e21_V_per_m2": -9.56, "asymmetry": 0.59, "isotope": "87Sr", "quadrupole_coupling_size_MHz": 70.5, "highest_NQR_line_MHz": 11.4}, "Sr2": {"Vzz_1e21_V_per_m2": -8.73, "asymmetry": 0.66, "isotope": "87Sr", "quadrupole_coupling_size_MHz": 64.4, "highest_NQR_line_MHz": 10.3}, "Sr3": {"Vzz_1e21_V_per_m2": -21.0, "asymmetry": 0.28, "isotope": "87Sr", "quadrupole_coupling_size_MHz": 155, "highest_NQR_line_MHz": 25.6}, "Bi": {"Vzz_1e21_V_per_m2": -15.9, "asymmetry": 0.14, "Vzz_axis": "along b (towards a neighbouring Sr)", "isotope": "209Bi", "quadrupole_coupling_size_MHz": 162, "highest_NQR_line_MHz": 27.0}, "N": {"Vzz_1e21_V_per_m2": 2.0, "asymmetry": 0.04, "isotope": "14N", "quadrupole_coupling_size_MHz": 0.987, "highest_NQR_line_MHz": 0.75}, "Te": {"Vzz_1e21_V_per_m2": -5.43, "asymmetry": 0.17}}}, "structure": {"cell": {"a": 7.21, "b": 16.919, "c": 7.213}, "sites": [["Sr", "4c", 0, 0.0905, 0.25], ["Sr", "4c", 0, 0.406, 0.25], ["Sr", "8d", 0.25, 0.25, 0], ["Bi", "4c", 0, 0.8917, 0.25], ["N", "4c", 0, 0.2529, 0.25], ["Te", "4c", 0, 0.609, 0.25]], "relaxed_in": "r²SCAN+rVV10", "starting_structure": "a calculated one from the Alexandria database"}, "ground_state": {"method": "r²SCAN+rVV10", "program": "dft", "energy_above_hull_meV_per_atom": 32, "magnetic_order": "none"}, "notes_on_the_results": {"notes": ["By Löwdin's projections, Bi's p orbital along the axis of Vzz holds 1.36 electrons, and the two across it 1.32 each on average. These counts move charge from anions to cations, so they compare only between sites with like neighbours, and to about 0.03 electron. In our tests an imbalance of under 0.2 electron followed the gradient poorly."]}, "run_times": {"this_property": ["r²SCAN+rVV10 single point with electric field gradients (14 atoms, 90 k-points, 800 eV cutoff): 77 s on 4 vCPUs (AMD EPYC).", "r²SCAN+rVV10 single point (14 atoms, 90 k-points): 39 s on 4 vCPUs (AMD EPYC).", "Together these used 7.7 vCPU-minutes."]}}